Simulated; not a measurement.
{"formula": "Mn2VGa", "space_group": "Fm-3m", "property": "relaxed structure and ground state", "method": {"name": "PBE", "program": "dft", "in_general": "The crystal is relaxed with density functional theory in a plane-wave PAW code, using PBE, a GGA functional, with spin. DFT starts from a learned potential's guess (PET-MAD or PET-OMat) where that lies near the starting structure, and from the starting structure too where the guess goes far. A few collinear magnetic orders are tried wherever a moment survives, and the relaxation keeps the starting symmetry unless such an order lowers it. All this is at 0 K, for perfectly ordered crystals, without zero-point energy, spin–orbit coupling, a Hubbard U or long-range dispersion forces."}, "values": {"volume_Å3_per_atom": 12.29, "density_g_per_cm3": 7.79, "formation_energy_eV_per_atom": -0.21, "band_gap_eV": 0.0, "magnetic_order": "ferrimagnetic", "net_spin_moment_μB_per_formula_unit": 1.97, "largest_atomic_spin_moment_μB": 1.39}, "structure": {"cell": {"a": 5.815}, "sites": [["Mn", "8c", 0.25, 0.25, 0.25], ["V", "4a", 0, 0, 0], ["Ga", "4b", 0.5, 0.5, 0.5]], "relaxed_in": "PBE", "starting_structure": "a calculated one from the Materials Project", "before_relaxation": {"space_group": "Fm-3m", "cell": {"a": 6.058}, "sites": [["Mn", "8c", 0.25, 0.25, 0.25], ["V", "4a", 0, 0, 0], ["Ga", "4b", 0.5, 0.5, 0.5]]}}, "notes_on_the_results": {"notes": ["Relaxed Mn₂VGa: space group Fm-3m, 4 atoms in the primitive cell, 12.29 Å³ per atom, 7.79 g/cm³", "Neighbours: Mn has 4 V at 2.52 Å, 4 Ga at 2.52 Å and 6 Mn at 2.91 Å. V has 8 Mn at 2.52 Å and 6 Ga at 2.91 Å. Ga has 8 Mn at 2.52 Å and 6 V at 2.91 Å.", "Formation energy: −0.210 eV per atom, from α-Mn (space group I-43m, taken as ferrimagnetic, unlike the real metal), bcc V (space group Im-3m) and α-Ga (space group Cmce).", "Magnetism: ferrimagnetic, with a net moment of 1.97 μB per formula unit (μ₀M = 0.467 T). Spins are opposed in all of the Mn–V pairs at 2.52 Å and in none of the Mn–Mn pairs at 2.91 Å. The moments within atomic spheres, whose radii are about 0.4 of each atom's shortest bond and so grow with it, are Mn 1.39, V −0.77 μB.", "This is the lowest state found from 14 collinear starts. On the structure relaxed from parallel spins, rougher runs with fewer k-points give the states these energies in meV per Mn or V atom, by the share of pairs that are opposed: this order (all of Mn–V at 2.52 Å and none of Mn–Mn at 2.91 Å), 0; 3/4 of Mn–V at 2.52 Å and half of Mn–Mn at 2.91 Å (0.3 μB on V), +50; 2/3 of Mn–Mn at 2.91 Å (1.1 μB on Mn and no moment on V), +59. Some spins of a parallel start turned over by themselves, so there is no relaxed parallel state to compare with. The list leaves out further states, from +81 up.", "Band gap (PBE): none, so it is a metal. The density of states at the Fermi level, averaged over about 0.1 eV, is 0.82 per eV per atom. Its spin polarisation is 94%, in favour of the minority spin. It isn't a half-metal: the majority spin has a gap of 0.10 eV, but the Fermi level lies 0.24 eV below it."]}, "run_times": {"this_calculation": ["PBE single point, 9 runs (spin-polarised): from 3 s (4 atoms, 6×6×6 k-mesh) to 58 s (8 atoms, 864 k-points) on 4 vCPUs, summing to 2.7 min.", "PBE single point (8 atoms, 432 k-points, spin-polarised, light settings): 35 s on 16 vCPUs (AMD EPYC).", "PBE relaxation, 3 runs (spin-polarised): from 9 s (4 atoms, 9×9×9 k-mesh, 6 steps) to 21 s (8 atoms, 392 k-points, 6 steps) on 4 vCPUs (Intel Xeon), summing to 46 s.", "PBE single point, 10 runs (light settings): from 5 s (4 atoms, 9×9×9 k-mesh, spin-polarised) to 15 s (8 atoms, 432 k-points, spin-polarised) on 4 vCPUs, summing to 80 s.", "PBE single point with band energies, 3 runs (4 atoms, 16×16×16 k-mesh, spin-polarised): from 8 s (bands at 5 k-points) to 12 s (bands at 145 k-points) on 4 vCPUs (Intel Xeon), summing to 28 s.", "Together these used 30 vCPU-minutes."]}}